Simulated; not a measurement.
{"formula": "Ca2Ru2O7", "space_group": "Fd-3m", "property": "magnetic ordering temperature, exchange couplings and magnons", "method": {"name": "r²SCAN linear response, with a classical Monte Carlo", "program": "The DFT code and UppASD 6.0.2"}, "notes": ["These values belong to the calculated collinear order, which may well not be the real one, and another order would have others.", "The spins are turned slightly, with all the electrons free to relax, and the energy is mapped on E = −Σ J e·e over pairs of unit vectors, so a positive J favours parallel spins.", "The model leaves out anisotropy, which can hold a collinear order against a small gain.", "The Curie–Weiss temperature is much rougher than an ordering temperature, and can have the wrong sign where couplings compete.", "A coupling's neighbours are the number of such pairs that an atom of its first site has, on average.", "With the same couplings, quantum spins S would have mean-field and Curie–Weiss temperatures (S + 1)/S times as large as these classical ones.", "An element's sites are numbered as they come in the structure.", "The remaining notes are on the crystal's structure and ground state.", "A real form can lie above another if it is made at high pressure or temperature. DFT can also misrank two forms, as r²SCAN puts rutile above anatase, and hcp Co above bcc.", "r²SCAN can choose the wrong magnetic order, or give one to a crystal that really has none."], "caution": "Some of these results are doubtful; see the notes after them.", "structure": {"origin_choice": 2, "cell": {"a": 10.196}, "sites": [["Ca", "16c", 0, 0, 0], ["Ru", "16d", 0.5, 0.5, 0.5], ["O", "8a", 0.125, 0.125, 0.125], ["O", "48f", 0.4311, 0.125, 0.125]], "relaxed_in": "r²SCAN", "starting_structure": "a calculated one from the Materials Project"}, "values": {"neel_temperature_K": null, "mean_field_temperature_K": null, "curie_weiss_temperature_K": -559, "model_keeps_the_order": false, "magnon_bandwidth_meV": null, "mean_spins_with_what_they_induce_μB": {"Ru": 2.54}, "chief_couplings": [{"pair": "Ru–Ru", "distance_Å": 3.6, "neighbours": 2, "spins": "opposed", "J_meV": -47.5}, {"pair": "Ru–Ru", "distance_Å": 3.6, "neighbours": 2, "spins": "opposed", "J_meV": -15.7}, {"pair": "Ru–Ru", "distance_Å": 3.6, "neighbours": 2, "spins": "parallel", "J_meV": -3.4}, {"pair": "Ru–Ru", "distance_Å": 6.24, "neighbours": 4, "spins": "opposed", "J_meV": -1.4}, {"pair": "Ru–Ru", "distance_Å": 6.24, "neighbours": 2, "spins": "parallel", "J_meV": -0.9}, {"pair": "Ru–Ru", "distance_Å": 6.24, "neighbours": 6, "spins": "parallel", "J_meV": -0.2}, {"pair": "Ru–Ru", "distance_Å": 7.21, "neighbours": 4, "spins": "opposed", "J_meV": 1.5}, {"pair": "Ru–Ru", "distance_Å": 7.21, "neighbours": 2, "spins": "parallel", "J_meV": -0.9}, {"pair": "Ru–Ru", "distance_Å": 7.21, "neighbours": 6, "spins": "67% opposed", "J_meV": -0.3}]}, "measured": ["Measurements find no magnetic order, down to 2 K, from the magnetic susceptibility, on unoriented single crystals (with spins that freeze as a glass below 23 K; Munenaka and Sato, arXiv:cond-mat/0608593, 2006)."], "ground_state": {"method": "r²SCAN", "program": "dft", "energy_above_hull_meV_per_atom": 9, "magnetic_order": "antiferromagnetic"}, "notes_on_the_results": {"notes": ["In this calculation it is an insulator, with a gap of 0.19 eV. That is judged on a k-mesh, between whose points so narrow a gap may close. The moment on O2 (0.20 μB) counts as induced, and not as a spin. Induced moments are by Hirshfeld's partitioning.", "All of one atom's couplings add up to: Ru +116 meV. In such a sum each counts as positive where it favours this order. The model fades them out between 7 and 14 Å, and each sum is of the faded ones, though the chief couplings are given whole. Pairs that the crystal's symmetry relates have different couplings in this order, which no Heisenberg model on a rigid lattice would give. The couplings are therefore averaged for all but the magnons, and then add up to: Ru +41.0 meV. In the model, parallel spins lie 93 meV per spin above this order, with the structure held.", "Cooled in UppASD, the model ends in another collinear order, 5.4 meV per spin below this order. That gain is 20.7% of the cooled state's energy. In that state the Ru–Ru pairs at 3.60 Å that are opposed in this order have a mean cosine of 0.00, and the Ru–Ru pairs at 3.60 Å that are parallel in this order have a mean cosine of −1.00.", "In a classical Monte Carlo (UppASD) the cooled state orders at 45 K, against 200 K in mean field. Since that state isn't the collinear order that was calculated, neither of its temperatures is given as a value. Couplings from small turns may not hold so far from the calculated order, so they suggest only that turning some spins would lower it.", "The response is on a k-mesh of 64 points, with a smearing of 0.05 eV. The DFT code warned that this smearing is too wide for a gap on that mesh, so the couplings may be far from those at 0 K.", "The remaining notes are on the crystal's structure and ground state.", "The crystal lies 9 meV per atom above another structure of this formula, one built by analogy with a form of Ca₂Os₂O₇, in space group Ima2.", "In its magnetic order, a distortion shifts atoms by up to 0.05 Å, which is averaged out in the structure that is given.", "Without a U, the gap in r²SCAN of a compound with moments on an open d shell can be several times too narrow.", "The ground state leaves out spin–orbit coupling, which is strong on Ru, and can change or remove the moments, and with them the order and any gap."]}, "run_times": {"this_property": ["r²SCAN single point (44 atoms, 36 k-points, spin-polarised, light settings): 19 s on 16 vCPUs (AMD EPYC).", "r²SCAN single point with exchange couplings (44 atoms, 64 k-points, spin-polarised): 15 min on 16 vCPUs (Intel Xeon).", "UppASD, classical Heisenberg Monte Carlo temperature scan with the model's ground state and spin waves (8 spins and 744 couplings per cell, supercells of some thousands of spins): 4.2 min on 2 vCPUs (AMD EPYC).", "Together these used 4.2 vCPU-hours."]}}